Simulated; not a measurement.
{"formula": "BiF3", "space_group": "P-3c1", "property": "quasiparticle band gap", "method": {"name": "G₀W₀ from r²SCAN, without phonons or spin–orbit coupling, but for the values that name the coupling", "program": "dft", "known_error": "In our tests on nine simple compounds of Tl, Pb or Bi, G₀W₀ from r²SCAN was 0.3 eV too wide on average with spin–orbit coupling."}, "notes": ["For the gap with spin–orbit coupling, each band edge is moved as the coupling moves it in r²SCAN.", "Excitons absorb light below this gap: in our calculations on halides by 0.1 eV in a network with a narrow gap, as in PbI₂, and by 0.5 to 2.3 eV where the gap is wide or the complexes are separate, as in NaCl, LiF and Cs₂TiBr₆.", "The DFT code gives the quasiparticle levels, and our own scripts extrapolate them in plane waves and k-points and interpolate them onto a denser mesh of k-points.", "Coordinates of k are in the reciprocal axes of the conventional cell."], "caution": "The crystal's structure or ground state is in some doubt; see the notes after the results.", "values": {"band_gap_eV": 7.95, "gap_type": "indirect, but nearly direct", "valence_top_at": "L", "conduction_bottom_at": "K", "least_direct_gap_eV": 8.02, "least_direct_gap_at": "near k = (0.35, 0.28, 0.25)", "numerical_error_eV": 0.12, "quasiparticle_weight_at_valence_top": 0.79, "quasiparticle_weight_at_conduction_bottom": 0.84, "gap_between_the_same_states_in_r²SCAN_eV": 5.94, "gap_between_the_same_states_with_bare_exchange_eV": 15.2, "band_gap_with_spin_orbit_eV": 6.83, "conduction_bottom_with_spin_orbit_at": "Γ", "least_direct_gap_with_spin_orbit_eV": 6.91}, "structure": {"cell": {"a": 7.042, "c": 7.173}, "sites": [["Bi", "6f", 0.3456, 0, 0.25], ["F", "2a", 0, 0, 0.25], ["F", "4d", "1/3", "2/3", 0.1811], ["F", "12g", 0.0644, 0.3749, 0.9203]], "relaxed_in": "r²SCAN", "starting_structure": "a calculated one from the Materials Cloud three-dimensional crystals database, as copied in the data set Massive Atomic Diversity"}, "ground_state": {"method": "r²SCAN", "program": "dft", "energy_above_hull_meV_per_atom": 11, "band_gap_eV": 5.93, "band_gap_with_spin_orbit_eV": 4.8, "magnetic_order": "none"}, "notes_on_the_results": {"notes": ["On 18 k-points, with the screening and the empty bands cut off at 100 eV, G₀W₀'s gap is an unconverged 7.48 eV. Extrapolating the mesh, from 9 and 18 points, changes that by −0.01 eV. Extrapolating the basis, by runs with harder PAW files and cutoffs of up to 260 eV on a coarser mesh, and by a remainder that is fitted to higher cutoffs in small cells, changes it by +0.48 eV. An edge lies between the mesh's points, where the correction is interpolated. The numerical error is about ±0.12 eV, mostly from the basis.", "Leaving out phonons usually makes so wide a gap wider than the real one, but G₀W₀ itself can fall short here, and the two errors then partly cancel: against measured gaps with the phonons' narrowing removed, G₀W₀ from r²SCAN was 0.3 eV too narrow in MgO and 0.9 in LiF.", "The remaining notes are on the crystal's structure and ground state.", "The crystal lies 11 meV per atom above another structure of this formula, in space group Pnma."]}, "run_times": {"this_property": ["G₀W₀@r²SCAN quasiparticle energies with their ground state (24 atoms, 9 k-points, 808 bands, 100 eV screening cutoff): 27 s on 4 vCPUs (AMD EPYC).", "G₀W₀@r²SCAN quasiparticle energies with their ground state, 3 runs (24 atoms): from 20 s (18 k-points, 808 bands, 100 eV screening cutoff) to 41 s (9 k-points, 1,615 bands, 165 eV screening cutoff) on 16 vCPUs (AMD EPYC), summing to 81 s.", "G₀W₀@r²SCAN quasiparticle energies with their ground state (24 atoms, 9 k-points, 3,065 bands, 260 eV screening cutoff): 85 s on 60 vCPUs (Intel Xeon).", "r²SCAN single point with band energies, 2 runs (24 atoms, 48 k-points): 11 s (bands at 3 k-points) and 16 s (bands at 5 k-points) on 4 vCPUs (AMD EPYC).", "r²SCAN+SOC single point with band energies (24 atoms, 48 k-points, with a search for the band edges over many further k-points): 16 s on 16 vCPUs (AMD EPYC).", "Together these used 1.9 vCPU-hours."]}}